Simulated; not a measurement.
{"fragment": "SiClI3", "formula": "SiClI3", "face": "C49-TiSi₂(021)", "about": "Part of a network of reactions for the thermal atomic layer deposition of TiSi2 on itself. The slab was cut from the crystal at rev-vdW-DF2's lattice (a = 3.537, b = 13.585, c = 3.572 Å), and is 8.6 Å thick, with its lowest 56% of atoms held and Si outermost. In rev-vdW-DF2 it had the lowest surface energy, by only 0.1%, of 34 endings of 9 low-index faces that aren't polar, each in its smallest cell, at chemical potentials midway between those of the film's equilibria with its two neighbouring solids. In rev-vdW-DF2's tests of this slab with Cl, CO and an adatom, a finer k-mesh than the energies' moved an energy of adsorption by up to 0.010 eV (0.7%), a wider cell (where the site was the same) by 0.01 eV (0.8%), and more held layers by 0.04 eV (3.3%), where the percentages are of those energies' mean size. By rev-vdW-DF2's static energies this ending would take up more Si even at the film's Si-poor limit, so a lone fragment here binds to a face that would probably be partly covered. The solid TiSi2 of a cycle's reactions is the usual form, against which this one's static energy is -0.015 eV an atom in rev-vdW-DF2. The film is taken to be this form of the crystal, though it may grow in another, or be amorphous.", "method": "Plane-wave PAW DFT. rev-vdW-DF2 made the structures and vibrations, from starts that learned potentials proposed, and r²SCAN+rVV10, optB88-vdW and RPBE are single points on those structures. optB88-vdW is close kin to rev-vdW-DF2, so their agreement shows little, and RPBE has no dispersion, so it binds large fragments too weakly. A star marks what is adsorbed. Each fragment is alone in its cell on a clean face, where a film that grows is crowded and rough. Energies are electronic, with no zero-point energy unless they say so. The slab is Ti30Si60, with its lowest 50 atoms held, in a cell of 1.36 nm² by 27.5 Å, with a dipole correction. Its k-mesh is 2×2 shifted for structures and 3×3 for energies, which are extrapolated from a Gaussian smearing of 0.2 eV. Each energy had a search for lower electronic states. rev-vdW-DF2's also tested for a magnet, and the other methods have spin only where it found one. Free molecules and solids were relaxed in rev-vdW-DF2 too, in cells and meshes of their own, and each method has one cutoff for them and the slab. Atoms count as bonded within 1.22 times the sum of their covalent radii plus 0.1 Å, and hollows of different stacking aren't told apart. Wavenumbers are with the slab held still, so by the reduced mass the stretch of a bond to one of its atoms is too low, by up to about half where that atom is much the lighter.", "search": "The learned potential PET-MAD relaxed 112 starts, which were made by bringing the free molecule down onto the face, so a form that lies behind a barrier isn't among them. It then tried 96 changes to the lowest. Another learned potential relaxed 144 more starts. DFT relaxed 5 of the proposed structures.", "known_errors": ["Against 9 binding energies of H, O and small molecules on Ru, Rh and Ir, derived from measurements, the mean absolute error was 0.33 eV (29% of the mean size) in rev-vdW-DF2, 0.49 (43%) in r²SCAN+rVV10, 0.33 (29%) in optB88-vdW and 0.29 (25%) in RPBE. In rev-vdW-DF2, all of them were too strong. RPBE's error is mostly that of NH₃ and two alkanes, which it binds too weakly or not at all. In rev-vdW-DF2, 7 differences between them of over 0.2 eV (0.61 on average) were 25% off, and 100% had the right sign. So rev-vdW-DF2 missed our pass mark (0.2 eV and 25%, with differences under 50% off and 85% right in sign). Trends between faces are barely tested. No measured case had a halogen, a precursor or a large ligand, or was on Mo or a compound.", "A random 75 early fragments were searched again, about three times as hard and from another seed. In rev-vdW-DF2 that found a state over 0.1 eV lower (3% of a mean formation energy) in 6 of them, by at most 0.8 eV. The larger ones among them had had about 50 to 65 starts on PET-MAD, where later ones have 112."], "adsorption_energy_eV": {"reaction": "SiClI3(g) → SiClI3*", "rev-vdW-DF2": -0.6, "r²SCAN+rVV10": -0.59, "optB88-vdW": -0.73, "RPBE": 0.29, "range": "1.02 eV, 185% of their mean size (0.14 eV without RPBE)", "signs": "differ, but only by RPBE's"}, "formation_energy_eV": {"reaction": "HCl(g) + SiH4(g) + 3 HI(g) → SiClI3* + 4 H2(g)", "rev-vdW-DF2": -3.36, "r²SCAN+rVV10": -3.45, "optB88-vdW": -3.56, "RPBE": -2.1, "range": "1.46 eV, 47% of their mean size (0.20 eV without RPBE)", "signs": "agree"}, "desorption": {"about": "Whole, by detailed balance with an ideal gas, assuming that every collision sticks with no barrier, on 15 sites a nm². It may react sooner. The adsorbate's atoms vibrate harmonically on a rigid slab, with imaginary modes and those under 50 cm⁻¹ raised to that, which understates the entropy of what is loosely bound.", "°C": [200, 300, 400], "rev-vdW-DF2_zero_point_change_on_adsorbing_eV": 0.01, "free_energy_of_adsorption_at_10_Pa_eV": {"rev-vdW-DF2": [0.76, 1.03, 1.29], "r²SCAN+rVV10": [0.77, 1.04, 1.3], "optB88-vdW": [0.63, 0.9, 1.16]}, "log10_rate_constant_per_s": {"rev-vdW-DF2": [11.6, 12.6, 13.2], "r²SCAN+rVV10": [11.8, 12.7, 13.3], "optB88-vdW": [10.3, 11.4, 12.2], "range": [1.5, 1.3, 1.1]}, "unbound_at_this_structure_or_too_weakly_bound_for_a_rate_in": ["RPBE"]}, "in_rev-vdW-DF2": {"bonded": "no bond to the slab", "bonds_to_the_slab_Å": "none, and the nearest contact is 3.67 Å", "own_bonds_Å": {"Cl1–Si2": 2.06, "Si2–I3": 2.46, "Si2–I4": 2.46, "Si2–I5": 2.46}, "bader_charge_e": -0.02, "bader_charges_e": {"Cl1": -0.71, "Si2": 1.91, "I3": -0.4, "I4": -0.4, "I5": -0.41}, "work_function_eV": {"clean": 4.95, "with_it": 4.89}, "largest_move_of_a_slab_atom_Å": 0.03, "wavenumbers_cm-1": "5 6 15 19 21 23 65 67 103 116 119 196 374 383 534", "structure_Å": "Cl1 0.00 0.00 6.02; Si2 -0.28 -0.30 4.01; I3 -1.16 1.76 2.98; I4 1.86 -0.88 2.95; I5 -1.89 -2.13 3.68"}, "doubts": ["Some of these results are doubtful; see the notes after them."], "notes_on_the_results": {"doubts": ["In DFT 2 of its 5 starts didn't stay whole, and the lowest of those became SiClI2* + I*, so this minimum may be a high and short-lived one, whose energy is no guide to how strongly the face binds it."]}, "run_times": ["a search for a fragment's poses with the learned potential PET-MAD (95 atoms): 529 s on 16 vCPUs (Intel Xeon).", "relaxations with a learned potential, and not DFT (95 atoms): 14 s on one shared H100.", "rev-vdW-DF2 relaxation of a slab, 6 runs (90 to 95 atoms): 52 to 568 s each on 16 vCPUs (AMD EPYC, Intel Xeon).", "rev-vdW-DF2 single point on a slab, with a search for lower electronic states, 3 runs (90 to 95 atoms): 22 to 876 s each on 16 vCPUs (AMD EPYC, Intel Xeon).", "r²SCAN+rVV10 single point on a slab, with a search for lower electronic states, 2 runs (90 to 95 atoms): 124 to 268 s each on 16 vCPUs (AMD EPYC, Intel Xeon).", "optB88-vdW single point on a slab, with a search for lower electronic states, 2 runs (90 to 95 atoms): 68 to 116 s each on 16 vCPUs (Intel Xeon).", "RPBE single point on a slab, with a search for lower electronic states, 2 runs (90 to 95 atoms): 38 to 144 s each on 16 vCPUs (AMD EPYC, Intel Xeon).", "rev-vdW-DF2 force constants of an adsorbate by finite differences in the DFT code (95 atoms): 466 s on 16 vCPUs (AMD EPYC)."]}